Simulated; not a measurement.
{"formula": "Ta2CrSi6", "space_group": "C222", "property": "plasma frequency and Fermi velocity", "method": {"name": "r²SCAN", "program": "The DFT code and BoltzTraP2 26.3.1", "known_error": "In our tests on 28 metals, its plasma frequencies missed the measured ones by 13% in the median and were mostly too high, most of all in the magnets Fe and FeSn, at 1.7 and 2.6 times the measured."}, "notes": ["BoltzTraP2 interpolated the bands from 369 irreducible k-points. The sums over the Fermi surface are at 300 K, without spin–orbit coupling. The plasma frequency is Drude's, unscreened. All electrons are taken to have one mean free path λ, which isn't calculated. Correlations that make electrons heavier are left out.", "These are the figures of the magnetic order that is given, and can change much with that order.", "The remaining notes are on the crystal's structure and ground state.", "r²SCAN puts the magnetic metals Cr, Fe and Co too low in energy beside many of their compounds, so one that has been made can seem unstable, most of all where that element is among its competing phases.", "r²SCAN can give a metal moments that are too large, or that the real one lacks, and can choose the wrong order."], "values": {"plasma_frequency_eV": 1.74, "rms_fermi_velocity_1e5_m_per_s": 3.31, "resistivity_times_mean_free_path_1e-16_ohm_m2": 56.4, "lowest_plasma_frequency_eV": 1.51, "highest_plasma_frequency_eV": 1.92, "resistivity_times_mean_free_path_along_best_axis_1e-16_ohm_m2": 47.0, "resistivity_times_mean_free_path_along_worst_axis_1e-16_ohm_m2": 71.1}, "structure": {"cell": {"a": 4.634, "b": 8.21, "c": 6.481}, "sites": [["Ta", "4k", 0.25, 0.25, 0.6671], ["Cr", "2a", 0, 0, 0], ["Si", "4g", 0, 0.3441, 0], ["Si", "8l", 0.2455, 0.4222, 0.3274]], "relaxed_in": "r²SCAN", "starting_structure": "a calculated one from the Alexandria database"}, "ground_state": {"method": "r²SCAN", "program": "dft", "energy_above_hull_meV_per_atom": 66, "magnetic_order": "antiferromagnetic"}, "notes_on_the_results": {"notes": ["The plasma frequency is 1.92 eV along a, 1.78 along c and 1.51 along b, with a root mean square of 1.74. On their own k-mesh, these sums have 0.15 states per eV and atom at the Fermi level.", "The resistivity times λ is 47.0 × 10⁻¹⁶ Ω m² along a, 56.1 along c and 71.1 along b, with a harmonic mean of 56.4."]}, "run_times": {"this_property": ["r²SCAN single point with band energies, 5 runs (18 atoms, 384 k-points, spin-polarised): from 36 s (bands at 58 k-points) to 85 s (bands at 320 k-points) on 16 vCPUs (AMD EPYC), summing to 5.0 min.", "BoltzTraP2, band interpolation and Boltzmann transport, 3 runs (18 atoms, 10 bands): from 3 s (58 irreducible k-points) to 4 s (369 irreducible k-points) on 4 vCPUs (AMD EPYC), summing to 11 s.", "Together these used 81 vCPU-minutes."]}}